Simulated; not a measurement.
{"formula": "ZnAlF5·2H2O", "space_group": "Imma", "property": "band gap", "method": {"name": "HSE06, without phonons or spin–orbit coupling, but for the values that name the coupling", "program": "dft"}, "notes": ["HSE06's band edges were sought on its k-mesh, at points where the ground state's bands lie at or near their edges, and where its own levels pointed to a narrower gap. So a place that symmetry doesn't fix is usually taken from those bands, and is only rough.", "Coordinates of k are in the reciprocal axes of the conventional cell."], "values": {"band_gap_eV": 7.59, "gap_type": "indirect", "valence_top_at": "near k = (0, 0, 0.53)", "conduction_bottom_at": "Γ", "least_direct_gap_eV": 7.82, "least_direct_gap_at": "Γ", "band_gap_with_spin_orbit_eV": 7.59}, "structure": {"cell": {"a": 7.183, "b": 10.399, "c": 6.44}, "sites": [["Zn", "4a", 0, 0, 0], ["Al", "4c", 0.25, 0.25, 0.25], ["O", "8h", 0, 0.0687, 0.7067], ["H", "16j", 0.1082, 0.0905, 0.6231], ["F", "4e", 0, 0.25, 0.3131], ["F", "16j", 0.2131, 0.1277, 0.0571]], "relaxed_in": "r²SCAN", "starting_structure": "a calculated one from the Materials Project"}, "ground_state": {"method": "r²SCAN", "program": "dft", "energy_above_hull_meV_per_atom": 0, "band_gap_eV": 6.13, "magnetic_order": "none"}, "notes_on_the_results": {"notes": ["Spin–orbit coupling doesn't change the gap in r²SCAN on this structure, and so is taken not to change HSE06's."], "on_the_method": {"known_error": "In our tests on 19 crystals other than halides to which it gave over 6 eV, HSE06 missed the measured gap, mostly an edge of absorption, by 0.65 eV on average, and was usually too narrow."}}, "run_times": {"this_property": ["HSE06 single point with band energies (26 atoms, 3×3×3 k-mesh, bands at 6 k-points): 27 s on 16 vCPUs (AMD EPYC).", "r²SCAN+SOC single point with band energies (26 atoms, 48 k-points, with a search for the band edges over many further k-points): 19 s on 16 vCPUs (AMD EPYC).", "Together these used 12 vCPU-minutes.", "Of these, the runs added for a study of the band edges with spin–orbit coupling (methods run: r²SCAN+SOC) used 5.1 vCPU-minutes.", "A calculation may also rest on runs that weren't added for it."]}}